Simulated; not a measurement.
{"formula": "CaWO4", "space_group": "I4_1/a", "property": "refractive index and optical absorption", "method": {"name": "r²SCAN by independent particles, moved to HSE06's gap, without excitons, local fields, phonons or spin–orbit coupling", "program": "dft", "known_error": "In our tests on 54 crystals with direct gaps over 1.2 eV, it missed the refractive index measured below the gap by 3% on average, while Abbe numbers were about a quarter too high, and absorption near the edge was often only half the measured."}, "notes": ["If p, d or f levels of W form a band edge, spin–orbit coupling mixes them, which can brighten a weak or forbidden transition, though not one that parity forbids, and can shrink the spread between polarisations.", "The onsets share the error of HSE06's gap. In our tests on 35 oxides of early transition metals to which it gave over 4 eV, HSE06's gap was always wider than the measured one, mostly an edge of absorption, by 1.0 eV on average.", "The remaining notes are on the crystal's structure and ground state.", "In a wide-gap oxide of Ti, V, Nb, Ta, Mo or W, the gap in r²SCAN is typically 0 to 15% below the measured edge of absorption, by our tests."], "values": {"refractive_index_at_long_wavelengths": 1.98, "electronic_permittivity": 3.91, "refractive_index_at_589_nm": 2.01, "refractive_index_at_589_nm_by_polarisation": {"across c": 2.03, "along c": 1.98}, "birefringence_at_long_wavelengths": 0.042, "birefringence_at_589_nm": 0.045, "abbe_number": 38, "onset_of_direct_absorption_at_1_per_μm_eV": 5.89, "onset_above_band_gap_eV": 0.19, "onset_of_direct_absorption_at_10_per_μm_eV": 6.17, "direct_absorption_at_589_nm_per_μm": 0, "efficiency_of_an_ideal_solar_cell_0.5_μm_thick_by_direct_absorption_percent": 0.0}, "measured": ["The measured refractive index is 1.892, for light of 2,000 nm polarised along c, by minimum deviation in a prism, on a single crystal (Bond, Journal of Applied Physics, 1965).", "The measured refractive index is 1.879, for light of 2,000 nm polarised in the basal plane, by minimum deviation in a prism, on a single crystal (Bond, Journal of Applied Physics, 1965).", "The exciton's binding lowers it too, and only some calculations include that. It can lie above a calculated one where the gap is indirect or forbidden, or where it is read from a Tauc plot, which depends on the kind of transition that is assumed.", "An index that is measured with visible or near-infrared light lies above its long-wavelength limit, and the more so the nearer the light is to the gap.", "Measured: electronic permittivity 3.65 (scheelite, in the basal plane).", "Measured: electronic permittivity 3.5 (single crystal, along c).", "Measured: electronic permittivity 3.75 (scheelite, along c).", "Measured: refractive index 1.92 (tetragonal, anisotropic).", "Measured: refractive index 1.92 (scheelite, at 589 nm, in the basal plane).", "Measured: refractive index 1.934 (scheelite, at 589 nm, along c).", "Measured: refractive index 1.92 (scheelite, at 589 nm, mean index).", "Measured: refractive index 1.936 (scheelite, at 589 nm, along c).", "Measured: refractive index 1.92 (at 430 nm).", "Measured: refractive index 1.918 (scheelite, at 589 nm, in the basal plane).", "Measured: refractive index 1.936 (scheelite, at 589 nm, along c, natural mineral).", "Measured: size of the birefringence 0.016 (scheelite, single crystal, at 589 nm).", "Measured: size of the birefringence 0.016 (scheelite, at 589 nm, natural)."], "structure": {"origin_choice": 2, "cell": {"a": 5.243, "c": 11.341}, "sites": [["Ca", "4a", 0, 0.25, 0.125], ["W", "4b", 0, 0.25, 0.625], ["O", "16f", 0.1535, 0.0087, 0.711]], "relaxed_in": "r²SCAN", "starting_structure": "a calculated one from the Materials Project"}, "ground_state": {"method": "r²SCAN", "program": "dft", "energy_above_hull_meV_per_atom": 0, "magnetic_order": "none"}, "notes_on_the_results": {"notes": ["Every transition is moved up by 1.11 eV, which makes the least direct gap 5.71 eV, as in HSE06. That is also its band gap.", "The transition across r²SCAN's least direct gap, at Γ, is forbidden or nearly so: its Kane energy 2|p|²/m is under 0.01 eV. The first transition at that point whose mean Kane energy is 1 eV or more lies 0.72 eV higher.", "Some polarisation reaches 1 per μm at 5.86 eV, and at 6.02 eV all of them do, a spread of 0.16 eV. By axis, it is first reached at 5.86 eV across c and 6.02 eV along c.", "Up to 13 eV, the mean ε₂, smoothed, has peaks of 6.5 at 6.8 eV, 6.0 at 9.7 eV and 6.5 at 10.6 eV.", "The remaining notes are on the crystal's structure and ground state.", "The crystal's relaxation began in space group C2/c with 12 atoms in the primitive cell, and ended within 0.03 Å of the higher symmetry of space group I4_1/a.", "An estimate puts this formula's other structure higher. It rests on a stored DFT result in the DFT code's r²SCAN+rVV10, shifted by a fit to the scale of the DFT code's r²SCAN. Only the shift depends on a structure that a learned potential relaxed."]}, "run_times": {"this_property": ["HSE06 single point with band energies (12 atoms, 32 k-points, bands at 1 k-point): 18 s on 16 vCPUs (AMD EPYC).", "r²SCAN single point with independent-particle optics, 2 runs (12 atoms, 128 k-points): 11 s (1 k-point for the optics, 43 empty bands) and 2.3 min (55 empty bands) on 4 vCPUs (AMD EPYC).", "Together these used 15 vCPU-minutes."]}}